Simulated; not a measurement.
{"formula": "GdIr2", "space_group": "Fd-3m", "property": "relaxed structure and ground state", "method": {"name": "r²SCAN+D4", "program": "dft", "in_general": "The crystal is relaxed with density functional theory in a plane-wave PAW code, using r²SCAN+D4, with spin. That is r²SCAN, a meta-GGA functional, with the D4 correction for dispersion forces. DFT starts from a learned potential's guess (PET-MAD or PET-OMat) where that lies near the starting structure, and from the starting structure too where the guess goes far. A few collinear magnetic orders are tried wherever a moment survives, and the relaxation keeps the starting symmetry unless such an order lowers it. All this is at 0 K, for perfectly ordered crystals, without zero-point energy, spin–orbit coupling or a Hubbard U. D4 adds an attraction between pairs of atoms, whose strength goes by their elements, their numbers of neighbours and their estimated charges, and a term for triples. For many elements the pairs' strength can change abruptly with the number of neighbours, which put steps of up to 40 meV per atom in the energies of their measured crystals as we scaled the cells. Such steps turned up with Be, Na, Mg, K, Ca, Cr, Mn, Fe, Co, Ni, Rb, Sr, Tc, Ru, Pd, In, Sn, Cs, Ba, Eu, Re, Os, Tl and Pb, though seldom with some of them. Smaller ones, of up to about 7 meV per atom, also turned up with some of the other elements, most often Mo and W."}, "values": {"volume_Å3_per_atom": 17.88, "density_g_per_cm3": 16.77, "formation_energy_eV_per_atom": -0.829, "band_gap_eV": 0.0, "magnetic_order": "ferromagnetic", "net_spin_moment_μB_per_formula_unit": 7.05, "largest_atomic_spin_moment_μB": 7.11}, "structure": {"origin_choice": 2, "cell": {"a": 7.543}, "sites": [["Gd", "8a", 0.125, 0.125, 0.125], ["Ir", "16d", 0.5, 0.5, 0.5]], "relaxed_in": "r²SCAN+D4", "starting_structure": "a measured one from the Crystallography Open Database", "before_relaxation": {"space_group": "Fd-3m", "origin_choice": 2, "cell": {"a": 7.55}, "sites": [["Gd", "8a", 0.125, 0.125, 0.125], ["Ir", "16d", 0.5, 0.5, 0.5]]}}, "measured": ["Measured at an unlisted temperature: a = 7.550 Å (Compton and Matthias, Acta Crystallographica 12, 651, 1959; COD 2310173). The relaxed volume is 0.3% smaller."], "notes_on_the_results": {"notes": ["Relaxed GdIr₂: space group Fd-3m, 6 atoms in the primitive cell, 17.88 Å³ per atom, 16.77 g/cm³", "Neighbours: Gd has 12 Ir at 3.13 Å and 4 Gd at 3.27 Å. Ir has 6 Ir at 2.67 Å and 6 Gd at 3.13 Å [icosahedron].", "Formation energy: −0.829 eV per atom, from ferromagnetic hcp Gd (space group P6_3/mmc) and fcc Ir (space group Fm-3m).", "Magnetism: ferromagnetic, with a net moment of 7.05 μB per formula unit (μ₀M = 1.531 T). The moments within atomic spheres, whose radii are about 0.4 of each atom's shortest bond and so grow with it, are Gd 7.11, Ir −0.11 μB.", "This is the lowest state found from six collinear starts. On the structure relaxed from parallel spins, rougher runs with fewer k-points give the states these energies in meV per Gd, by the share of Gd–Gd pairs that are opposed: parallel, 0; 3/4 at 3.27 Å and 1/4 at 6.25 Å, +17.9; 1/4 at 3.27 Å and 3/4 at 6.25 Å, +21; 1/4 at 3.27 Å and 7/12 at 6.25 Å, +21; all at 3.27 Å and all at 6.25 Å, +25. With the full k-points, and relaxed only where that promised a gain, the best other state lies 18.3 meV per Gd higher. The list leaves out further states, from +24 up.", "Band gap (r²SCAN+D4): none, so it is a metal. The density of states at the Fermi level, averaged over about 0.1 eV, is 0.44 per eV per atom. Its spin polarisation is 14%, in favour of the majority spin."]}, "run_times": {"this_calculation": ["r²SCAN+D4 single point, 9 runs (spin-polarised): from 9 s (6 atoms, 5×5×5 k-mesh) to 47 s (12 atoms, 256 k-points, light settings) on 4 vCPUs, summing to 3.4 min.", "r²SCAN+D4 single point, 3 runs (spin-polarised): from 7 s (12 atoms, 216 k-points, light settings) to 25 s (24 atoms, 108 k-points, light settings) on 16 vCPUs (AMD EPYC), summing to 49 s.", "r²SCAN+D4 relaxation (6 atoms, 7×7×7 k-mesh, spin-polarised, 4 steps): 18 s on 4 vCPUs (AMD EPYC).", "r²SCAN+D4 single point with band energies (6 atoms, 1,024 k-points, bands at 72 k-points, spin-polarised): 25 s on 4 vCPUs (Intel Xeon).", "Together these used 29 vCPU-minutes."]}}